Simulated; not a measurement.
{"formula": "Ba3SeS2", "space_group": "P-3m1", "property": "Seebeck coefficient against doping and temperature", "of": {"carriers": "electrons"}, "method": {"name": "Boltzmann equation at a constant relaxation time, on r²SCAN's bands with spin–orbit coupling and without rVV10", "program": "The DFT code and BoltzTraP2 26.3.1", "known_error": "In our only tests with gaps over 1 eV in r²SCAN, on three oxides and TiCoSb, whose gaps reach 2.2 eV, it fell short of all 14 measured coefficients, typically by a third. Our checks add no k-points between the lines that a note describes, so a value can occasionally be off by several times what they show, above all where many bands cross near an edge, as in a supercell."}, "notes": ["Each mass is that of one parabolic band with as many electrons and the same conductivity or Seebeck coefficient.", "The values without an axis are for grains of all orientations side by side.", "While one sign of carrier conducts, the coefficient depends on how the relaxation time changes with energy, and not on its length. The second set of values has scattering in proportion to the density of states, which in doped crystals missed measurements by more, nearly always falling short, and sometimes had the wrong sign.", "The highest power factor is sought among the dopings of 10¹⁷ to 10²¹ per cm³ that give the coefficient the carriers' own sign, and leave the Fermi level within 0.5 eV of the gap.", "Doping only moves the Fermi level in the static crystal's bands, which is crude at 10²¹ per cm³. Phonon drag and polarons are left out, and whether the crystal can be so doped or so heated isn't calculated.", "The remaining notes are on the crystal's structure and ground state.", "The gap in r²SCAN+rVV10 is typically 20 to 30% too narrow, by our tests."], "values": {"net_doping_per_cm3": [1e+18, 1e+19, 1e+20, 1e+21], "seebeck_coefficient_microvolt_per_K": {"300 K": [-502, -306, -129, -32], "600 K": [-592, -394, -204, -63], "900 K": [-644, -446, -253, -91]}, "seebeck_coefficient_with_scattering_by_density_of_states_microvolt_per_K": {"300 K": [-457, -263, -96, -19], "600 K": [-546, -349, -163, -39], "900 K": [-597, -400, -208, -60]}, "seebeck_coefficient_by_axis_microvolt_per_K": {"a": {"300 K": [-502, -306, -129, -32], "600 K": [-592, -394, -204, -64], "900 K": [-645, -447, -253, -93]}, "c": {"300 K": [-502, -306, -129, -32], "600 K": [-592, -394, -204, -62], "900 K": [-644, -446, -252, -87]}}, "conductivity_over_relaxation_time_1e18_per_ohm_m_s": {"300 K": [0.064, 0.64, 6.3, 59], "600 K": [0.063, 0.63, 6.2, 58], "900 K": [0.061, 0.61, 6.1, 58]}, "conductivity_over_relaxation_time_by_axis_1e18_per_ohm_m_s": {"a": {"300 K": [0.064, 0.64, 6.3, 59], "600 K": [0.063, 0.63, 6.2, 59], "900 K": [0.062, 0.62, 6.1, 58]}, "c": {"300 K": [0.064, 0.64, 6.3, 58], "600 K": [0.062, 0.62, 6.2, 58], "900 K": [0.061, 0.61, 6.1, 57]}}, "fermi_level_above_the_conduction_band_bottom_eV": {"300 K": [-0.08, -0.02, 0.06, 0.33], "600 K": [-0.23, -0.1, 0.03, 0.32], "900 K": [-0.39, -0.21, -0.01, 0.31]}, "conductivity_mass_in_electron_masses": {"300 K": [0.44, 0.44, 0.45, 0.48], "600 K": [0.45, 0.45, 0.45, 0.48], "900 K": [0.46, 0.46, 0.46, 0.49]}, "seebeck_mass_in_electron_masses": {"300 K": [1.1, 1.1, 1.1, 1.1], "600 K": [1.1, 1.1, 1.1, 1.1], "900 K": [1.1, 1.1, 1.1, 1.1]}, "highest_power_factor_over_relaxation_time_1e10_W_per_m_K2_s": {"300 K": 11, "600 K": 29, "900 K": 52}, "doping_at_that_power_factor_per_cm3": {"300 K": 9e+19, "600 K": 3e+20, "900 K": 5e+20}, "seebeck_coefficient_at_that_power_factor_microvolt_per_K": {"300 K": -134, "600 K": -133, "900 K": -137}, "gap_of_these_bands_eV": 2.33}, "structure": {"cell": {"a": 4.569, "c": 11.198}, "sites": [["Ba", "1a", 0, 0, 0], ["Ba", "2d", "1/3", "2/3", 0.3261], ["Se", "1b", 0, 0, 0.5], ["S", "2d", "1/3", "2/3", 0.8369]], "relaxed_in": "r²SCAN+rVV10", "starting_structure": "a calculated one from the Open Quantum Materials Database"}, "ground_state": {"method": "r²SCAN+rVV10", "program": "dft", "energy_above_hull_meV_per_atom": 4, "magnetic_order": "none"}, "notes_on_the_results": {"notes": ["The bands have a gap of 2.33 eV, against a gap of 2.43 eV without spin–orbit coupling.", "Within 0.3 eV of their bottom, the conduction bands have minima at M (3 valleys). Valleys with a barrier of under 15 meV between them count as one. Where two bands cross, the interpolation can make the crossing look like a valley.", "The sums count the calculated bands' states within 1.2 eV of the band edges, with BoltzTraP2's limit on the Fermi function's argument (fd._FD_XMAX) set to 60. For the second set, our script finds the mean squared velocity at each energy in bins of 0.005 meV, on up to eight randomly shifted k-meshes.", "BoltzTraP2 interpolated the bands from 512 k-points that symmetry leaves distinct, and misses further points near the edges by about 1 meV. The crystal's lattice planes lie up to 11.2 Å apart, so each k-point near a band edge was put on a line of 12 across the zone, at right angles to those planes. As a check, the sums were repeated with lines of half as many, and with a Fourier series that is smoother from one line to the next, each time with other random shifts. That changes the given tables of Seebeck coefficients and conductivities by 3% or less, with a coefficient's size taken as at least 86 μV/K and at most 500."]}, "run_times": {"this_property": ["r²SCAN single point, 2 runs (6 atoms): 6 s (50 k-points) and 9 s (243 k-points) on 4 vCPUs (AMD EPYC).", "r²SCAN single point with band energies, 2 runs (6 atoms, 50 k-points): 7 s (bands at 20 k-points) and 13 s (bands at 52 k-points) on 4 vCPUs (AMD EPYC).", "r²SCAN+SOC single point with band energies, 3 runs (6 atoms, 50 k-points): from 6 s (bands at 31 k-points) to 14 s (bands at 128 k-points) on 16 vCPUs (AMD EPYC), summing to 30 s.", "r²SCAN+SOC single point with band energies, 2 runs (6 atoms, 50 k-points, bands at 158 k-points): 60 to 87 s each on 4 vCPUs (Intel Xeon).", "BoltzTraP2, band interpolation and Boltzmann transport, 3 runs (6 atoms, 10 bands): from 14 s to 15 s (both of those: 512 irreducible k-points) on 4 vCPUs (Intel Xeon), summing to 43 s.", "BoltzTraP2, band interpolation and search for valleys (6 atoms, 10 bands, 202 irreducible k-points): 3 s on 4 vCPUs (AMD EPYC).", "Together these used 23 vCPU-minutes."]}}